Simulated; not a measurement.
{"formula": "CuInTe2", "space_group": "R3m", "property": "Bader charges", "method": {"name": "r²SCAN+rVV10, with Bader's analysis of the density", "program": "our DFT code", "known_error": "In our tests on over 100 crystals, our DFT code's and VASP's mean charges of an element differed by 0.01 e in the median, and by about 0.3 e at most, in perchlorates, where our DFT code's match a calculation with all the electrons."}, "notes": ["Sites are numbered by element in the order of the structure's list, and are given only where an element's atoms differ by 0.05 e or more.", "A Bader charge is not an oxidation state: in a salt it's usually smaller, and in an alloy it also counts how the atoms share the space.", "Our own script averages the atoms' charges, and gives any maximum of the density on a bond between two like atoms of a non-metal or metalloid to those atoms.", "Electrons between the atoms, as in an electride, count as an atom's unless the density has a maximum there.", "The values leave out spin–orbit coupling.", "The remaining notes are on the crystal's structure and ground state.", "r²SCAN+rVV10 puts Cu's and Ag's filled d levels too high, so such a compound's gap is typically 0.6 to 1.1 eV too narrow, and can close."], "structure": {"cell": {"a": 4.368, "c": 21.603}, "sites": [["Cu", "3a", 0, 0, 0], ["In", "3a", 0, 0, 0.4813], ["Te", "3a", 0, 0, 0.3551], ["Te", "3a", 0, 0, 0.8771]], "relaxed_in": "r²SCAN+rVV10", "starting_structure": "a calculated one from the Materials Project"}, "values": {"mean_charges_e": {"Cu": 0.21, "In": 0.76, "Te": -0.48}, "charges_of_unlike_sites_e": {"Te1": -0.44, "Te2": -0.53}, "mean_basin_volumes_Å3": {"Cu": 17.5, "In": 24.7, "Te": 38.4}}, "ground_state": {"method": "r²SCAN+rVV10", "program": "our DFT code", "energy_above_hull_meV_per_atom": 50, "magnetic_order": "none"}, "notes_on_the_results": {"notes": ["The remaining notes are on the crystal's structure and ground state.", "The crystal lies 50 meV per atom above another structure of this formula, a measured one (COD 1542207) in space group I-42d."]}, "run_times": {"this_property": ["Our DFT code, r²SCAN+rVV10 single point with Bader charges (4 atoms, 2,025 k-points): 36 s on 4 vCPUs (AMD EPYC)."]}}